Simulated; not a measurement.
{"film": "phosphosilicate glass with one P to eight Si", "guest": "V", "charge": "+1", "method": "Plane-wave PAW DFT in our DFT code, at Γ, in fixed periodic cells with one added atom of the guest. Many starts were proposed by a learned potential, and r²SCAN found every structure here, with a cutoff of 330 eV, coarse grids and a held total spin. Energies are single points at those structures, with a free spin and the program's search for lower electronic states, in r²SCAN, r²SCAN+rVV10 and PBEsol at 570 eV, and in HSE06 and DD-PBE0 at 510 eV. (The cutoffs are smooth, and the program's warnings quote their upper ends, 10% higher.) Another method may prefer another site, spin or path than r²SCAN's. DD-PBE0 is PBE0 with 1/ε∞ of exact exchange, here 0.46. A full shell with a wide gap was tested for a magnetic state only in r²SCAN. There is no spin–orbit coupling, and no thermal or zero-point term. A cell's highest filled and lowest empty Kohn–Sham levels are given where they lie at the guest, shifted for its images, which can put them outside the gap.", "cells": "The film is modelled by 5 periodic cells, with no surface, which were chosen from 12 for a low energy and a wide gap. Each was built from chosen groups, with no dangling bond, by Wooten, Winer and Weaire's bond switching on our own rough springs, at a chosen 2.2 g/cm³, so its chemistry is assumed, and a deposited film has more defects. The learned potential PET-MAD-S 1.6 then relaxed each, with or without a brief anneal, and kept whichever of 50 or more local disturbances lowered it, and r²SCAN+rVV10 relaxed it to zero stress. This record uses 3 of them.", "check_against_measurements": "r²SCAN's barrier of Cu⁺ is twice a tracer's 0.5 eV in a CVD glass with 4% P (Gupta et al., Appl. Phys. Lett., 1992), whose prefactor is too low for a hop in the bulk. In the method's main check, which it missed, singly charged ions' barriers in SiO₂ and As₂Se₃ were about a quarter too low.", "known_errors": "Cells' barriers scatter by a median 21% of their mean. A missed chain leaves a barrier too high, and a missed site too low. Searched twice as hard from another seed, 11 barriers under 2.8 eV moved by a mean of 7% (37% at worst). Higher ones are usually too high: 11 moved by a mean of 12% (39% at worst), mostly downwards. The RPA, at r²SCAN's structures, differed from 113 full shells' barriers by a mean of 4%, and VASP's r²SCAN from 14 barriers by 1%. In cells four times as large, 9 barriers at charge +1 moved by a mean of 1.4%, and 3 other saddles weren't found again. Real films have rarer and deeper traps, and other defects, than a few small cells do.", "film_alone": {"atoms_in_a_cell": {"Si": 32, "P": 4, "O": 74}, "density_g_per_cm3": 2.31, "r²SCAN_permittivity_at_Γ_as_a_median_of_three_cells": {"static": 4.0, "optical": 2.19}, "gap_at_Γ_eV": {"r²SCAN": 6.0, "r²SCAN+rVV10": 5.88, "PBEsol": 5.3, "HSE06": 7.1, "DD-PBE0": 10.04}}, "definitions": "A cell's barrier is the highest top on the lowest chain of hops found that takes the guest from its lowest site to a site at least 10 Å away, and counts from the lowest site. The search, in r²SCAN, pulled the guest from the low sites in many directions, ran elastic bands between some of them, converged the saddles that mattered, and relaxed to both sides of each. The other methods were run only at the first site and r²SCAN's one or two highest tops, so they can miss their own highest. It's that atom's own barrier, with no field and no other defect. The charge is the whole cell's, and the barrier has no correction for its images. The film's strain energy is that of its atoms as they stand, with the guest taken away, over the untouched film. Its lasting change compares the last site with the first, each emptied and relaxed. Two of the film's atoms count as bonded up to 0.33 Å over their covalent radii's sum, unless both are Si, Ge, B or P and they share two or more N, O or C neighbours. A bond is listed as broken or made only if their distance also changes by over 0.5 Å, and a metal's contacts with metals, Si or Ge aren't listed.", "this_charge's_mean_energy_over_the_stablest_at_mid-gap_eV": {"r²SCAN": 0.0, "HSE06": 0.0}, "mean_barrier_eV": {"r²SCAN": 2.34, "r²SCAN+rVV10": 2.33, "PBEsol": 2.14, "HSE06": 2.4, "DD-PBE0": 2.59}, "methods_spread_percent_of_r²SCAN's": 19, "methods_agree_on_the_cells'_order": false, "rates": {"about": "log₁₀ of the rate a second of such a move, from each method's mean barrier, with an assumed prefactor of 10¹³ a second, no field, and the film and the charge unchanged. An error of 0.2 eV is 1.5 powers of ten at 400 °C.", "100 °C": {"r²SCAN": -18.6, "r²SCAN+rVV10": -18.5, "PBEsol": -15.9, "HSE06": -19.4, "DD-PBE0": -22.0, "r²SCAN's_slowest_and_fastest_cells": [-23.7, -15.4]}, "400 °C": {"r²SCAN": -4.5, "r²SCAN+rVV10": -4.4, "PBEsol": -3.0, "HSE06": -5.0, "DD-PBE0": -6.4, "r²SCAN's_slowest_and_fastest_cells": [-7.3, -2.7]}}, "by_cell": {"cell 1": {"search": "14 paths that a learned potential proposed, 520 pulls (66 of them drawing together atoms of the film that had lost a bond) and 22 bands met 272 sites and 71 converged saddles, in 21,990 force calls, of which the last 3,987 gained little or nothing.", "barrier_eV": {"r²SCAN": 2.1, "r²SCAN+rVV10": 2.1, "PBEsol": 1.82, "HSE06": 2.27, "DD-PBE0": 2.72}, "r²SCAN": {"lowest_site": {"film's_bonds_changed": {"broken": {"Si–O": 1, "P–O": 1}, "made": {"Si–O": 1}}, "guest's_Bader_charge_e": 1.95, "cell's_moment_μB": 2.0, "guest's_Hirshfeld_moment_μB": 1.82, "highest_filled_level": {"over_the_film's_valence_edge_eV": 1.52}, "lowest_empty_level": {"over_the_film's_valence_edge_eV": 3.38}, "film's_strain_energy_eV": 9.02, "atoms_within_3.6_Å_of_the_guest_xyz": "O 1.30 1.37 -0.03; O 0.15 -0.46 -1.83; O -0.25 -1.64 0.95; O -1.52 1.50 -0.02; O -0.47 0.33 2.36; O -2.63 -0.68 -0.52; Si -0.92 -1.27 2.35; O 2.12 -1.79 -0.82; Si 1.10 -1.72 -2.08; Si -2.84 0.87 -0.80; P 2.61 1.83 -0.74; Si -1.58 3.03 0.65"}, "highest_top": {"distance_from_the_lowest_site_Å": 5.2, "film's_bonds_changed_since_then": {"broken": {"Si–O": 1, "P–O": 2}, "made": {"Si–O": 2, "P–O": 1}}, "neighbours_Å": "O 1.74, O 1.96, O 1.99, O 2.45", "guest's_Bader_charge_e": 1.85, "cell's_moment_μB": 2.0, "guest's_Hirshfeld_moment_μB": 1.89, "highest_filled_level": {"over_the_film's_valence_edge_eV": 0.82, "share_on_the_guest": 0.73}, "lowest_empty_level": {"over_the_film's_valence_edge_eV": 1.98, "share_on_the_guest": 0.75}, "film's_strain_energy_eV": 8.26}, "hops": [{"neighbours_at_the_top_Å": "O 1.84, O 1.87, O 2.09, O 2.10, O 2.16", "neighbours_there_Å": "O 1.76, O 1.82, O 2.03, O 2.16", "guest_moves_Å": 1.2, "film's_largest_move_Å": 1.7}, {"neighbours_at_the_top_Å": "O 1.74, O 1.94, O 2.06, O 2.21", "neighbours_there_Å": "O 1.75, O 1.89, O 2.11, O 2.16, O 2.34", "guest_moves_Å": 1.4, "film's_largest_move_Å": 0.5, "lesser_sites_passed": 1}, {"neighbours_at_the_top_Å": "O 1.79, O 1.85, O 2.01, O 2.34, O 2.57, O 2.74", "neighbours_there_Å": "O 1.85, O 1.99, O 2.03, O 2.10, O 2.14, O 2.47", "guest_moves_Å": 2.7, "film's_largest_move_Å": 2.2, "lesser_sites_passed": 5}, {"neighbours_at_the_top_Å": "O 1.78, O 1.85, O 2.00, O 2.33", "neighbours_there_Å": "O 1.79, O 1.81, O 2.05, O 2.27, O 2.47", "guest_moves_Å": 2.5, "film's_largest_move_Å": 2.3, "lesser_sites_passed": 2}, {"neighbours_at_the_top_Å": "O 1.74, O 1.96, O 1.99, O 2.45", "neighbours_there_Å": "O 1.59, O 2.00, O 2.21, O 2.23", "guest_moves_Å": 4.7, "film's_largest_move_Å": 3.9, "lesser_sites_passed": 10}, {"neighbours_at_the_top_Å": "O 1.58, O 2.15, O 2.24", "neighbours_there_Å": "O 1.57, O 2.08, O 2.14, O 2.57", "guest_moves_Å": 4.6, "film's_largest_move_Å": 4.8, "lesser_sites_passed": 3}], "film's_bonds_changed_at_the_end": {"broken": {"Si–O": 2, "P–O": 1}, "made": {"Si–O": 2, "P–O": 1}}, "lasting_change_in_the_film_eV": 2.98}}, "cell 2": {"search": "10 paths that a learned potential proposed, 272 pulls (22 of them drawing together atoms of the film that had lost a bond) and 20 bands met 177 sites and 48 converged saddles, in 12,012 force calls, of which the last 4,064 gained little or nothing.", "barrier_eV": {"r²SCAN+rVV10": 2.18, "PBEsol": 1.92, "HSE06": 2.31, "DD-PBE0": 2.57}, "r²SCAN": {"lowest_site": {"film's_bonds_changed": {"broken": {"P–O": 1}}, "neighbours_Å": "O 1.80, O 1.84, O 2.14, O 2.22, O 2.31, O 2.72", "guest's_Bader_charge_e": 1.88, "cell's_moment_μB": 2.0, "guest's_Hirshfeld_moment_μB": 1.86, "highest_filled_level": {"over_the_film's_valence_edge_eV": 0.83, "share_on_the_guest": 0.76}, "lowest_empty_level": {"over_the_film's_valence_edge_eV": 2.55, "share_on_the_guest": 0.76}, "film's_strain_energy_eV": 7.73}, "highest_top": {"distance_from_the_lowest_site_Å": 4.3, "film's_bonds_changed_since_then": {"broken": {"P–O": 1}, "made": {"P–O": 1}}, "neighbours_Å": "O 1.76, O 1.96, O 2.11, O 2.30, O 2.30", "guest's_Bader_charge_e": 1.86, "cell's_moment_μB": 2.0, "guest's_Hirshfeld_moment_μB": 1.9, "highest_filled_level": {"over_the_film's_valence_edge_eV": 0.97, "share_on_the_guest": 0.72}, "lowest_empty_level": {"over_the_film's_valence_edge_eV": 2.17, "share_on_the_guest": 0.68}, "film's_strain_energy_eV": 9.6}, "hops": [{"top_eV": 1.93, "top_is": "the highest point of a pull or a band, as no saddle converged", "neighbours_at_the_top_Å": "O 1.75, O 1.86, O 2.04, O 2.04", "next_site_eV": 0.9, "neighbours_there_Å": "O 1.79, O 1.83, O 2.04, O 2.18", "guest_moves_Å": 3.1, "film's_largest_move_Å": 2.0, "lesser_sites_passed": 1}, {"top_eV": 1.26, "neighbours_at_the_top_Å": "O 1.79, O 1.85, O 2.25, O 2.40, O 2.56, O 2.71", "next_site_eV": 1.04, "neighbours_there_Å": "O 1.79, O 1.86, O 2.14, O 2.26, O 2.33", "guest_moves_Å": 0.8, "film's_largest_move_Å": 0.9}, {"neighbours_at_the_top_Å": "O 1.76, O 1.96, O 2.11, O 2.30, O 2.30", "next_site_eV": 0.53, "neighbours_there_Å": "O 1.60, O 2.05, O 2.18, O 2.29", "guest_moves_Å": 1.3, "film's_largest_move_Å": 1.7}, {"top_eV": 1.83, "top_is": "the highest point of a pull or a band, as no saddle converged", "neighbours_at_the_top_Å": "O 1.57, O 2.17", "next_site_eV": 1.03, "neighbours_there_Å": "O 1.58, O 2.15, O 2.15, O 2.20", "guest_moves_Å": 4.8, "film's_largest_move_Å": 2.7, "lesser_sites_passed": 1}, {"top_eV": 1.98, "neighbours_at_the_top_Å": "O 1.57, O 2.37, O 2.37, O 2.53, O 2.69", "next_site_eV": 1.13, "neighbours_there_Å": "O 1.58, O 2.13, O 2.16, O 2.31", "guest_moves_Å": 5.9, "film's_largest_move_Å": 5.6, "lesser_sites_passed": 3}, {"top_eV": 2.13, "neighbours_at_the_top_Å": "O 1.57, O 2.29, O 2.42, O 2.51", "next_site_eV": 0.22, "neighbours_there_Å": "O 1.58, O 2.08, O 2.24, O 2.46, O 2.72", "guest_moves_Å": 5.9, "film's_largest_move_Å": 5.0, "lesser_sites_passed": 1}], "film's_bonds_changed_at_the_end": {"broken": {"P–O": 1}, "made": {"P–O": 1}}, "lasting_change_in_the_film_eV": 5.33}}, "cell 3": {"search": "7 paths that a learned potential proposed, 470 pulls (55 of them drawing together atoms of the film that had lost a bond) and 12 bands met 186 sites and 39 converged saddles, in 16,292 force calls, of which the last 7,759 gained little or nothing.", "barrier_eV": {"r²SCAN": 2.72, "r²SCAN+rVV10": 2.71, "PBEsol": 2.69, "HSE06": 2.63, "DD-PBE0": 2.49}, "r²SCAN": {"lowest_site": {"film's_bonds_changed": {"broken": {"Si–O": 1, "P–O": 1}, "made": {"Si–O": 1}}, "neighbours_Å": "O 1.83, O 1.84, O 1.90, O 2.03", "cell's_moment_μB": 2.0, "guest's_Hirshfeld_moment_μB": 1.82, "highest_filled_level": {"over_the_film's_valence_edge_eV": 1.57}, "lowest_empty_level": {"over_the_film's_valence_edge_eV": 3.46, "share_on_the_guest": 0.73}, "film's_strain_energy_eV": 8.91}, "highest_top": {"distance_from_the_lowest_site_Å": 9.1, "film's_bonds_changed_since_then": {"broken": {"Si–O": 1}, "made": {"Si–O": 1, "P–O": 1}}, "guest's_Bader_charge_e": 1.13, "cell's_moment_μB": 4.0, "guest's_Hirshfeld_moment_μB": 3.16, "highest_filled_level": {"over_the_film's_valence_edge_eV": 3.1, "share_on_the_guest": 0.79}, "film's_strain_energy_eV": 1.67}, "hops": [{"top_eV": 0.99, "neighbours_at_the_top_Å": "O 1.79, O 1.94, O 1.94, O 2.28, O 2.39", "next_site_eV": 0.47, "neighbours_there_Å": "O 1.81, O 1.83, O 2.25, O 2.26, O 2.33, O 2.47", "guest_moves_Å": 1.7, "film's_largest_move_Å": 1.7, "lesser_sites_passed": 4}, {"top_eV": 0.93, "next_site_eV": 0.37, "neighbours_there_Å": "O 1.77, O 1.86, O 2.17, O 2.17, O 2.70", "guest_moves_Å": 2.8, "film's_largest_move_Å": 0.9, "lesser_sites_passed": 2}, {"top_eV": 1.93, "neighbours_at_the_top_Å": "O 2.11, O 2.18, O 2.18, O 2.34, O 2.47", "next_site_eV": 1.14, "neighbours_there_Å": "O 2.15, O 2.25, O 2.29, O 2.39, O 2.64", "guest_moves_Å": 0.7, "film's_largest_move_Å": 1.2}, {"top_eV": 1.48, "neighbours_at_the_top_Å": "O 2.02, O 2.15", "next_site_eV": 1.32, "neighbours_there_Å": "O 1.81, O 1.96, O 2.21, O 2.48, Si 2.60", "guest_moves_Å": 4.1, "film's_largest_move_Å": 1.2, "lesser_sites_passed": 5}, {"top_eV": 1.43, "neighbours_at_the_top_Å": "O 2.01, O 2.06, O 2.20, O 2.53", "next_site_eV": 0.94, "neighbours_there_Å": "O 1.84, O 1.98, O 2.22, O 2.27, Si 2.39, O 2.70", "guest_moves_Å": 0.4, "film's_largest_move_Å": 2.3}, {"top_eV": 2.72, "next_site_eV": 1.83, "neighbours_there_Å": "O 2.08, O 2.14, O 2.15, O 2.19, O 2.27, O 2.38", "guest_moves_Å": 4.1, "film's_largest_move_Å": 1.2, "lesser_sites_passed": 2}], "film's_bonds_changed_at_the_end": {"broken": {"Si–O": 1}, "made": {"Si–O": 1, "P–O": 1}}, "lasting_change_in_the_film_eV": 0.0}}}, "doubts": ["Some of these results are doubtful; see the notes after them."], "notes_on_the_results": {"doubts": ["In cell 1 the guest leaves the film damaged, so a lower way probably exists, which may be a collective one.", "In cell 2 the guest leaves the film damaged, so a lower way probably exists, which may be a collective one.", "At the highest top in cell 3, the state in r²SCAN, r²SCAN+rVV10, PBEsol, HSE06 and DD-PBE0 has a moment of about 4 μB, but the structure was found with 2."]}, "run_times": ["further relaxations at one charge, in r²SCAN at the searches' cutoff, in our DFT code, 3 runs (111 atoms): 190 to 212 s each on one H100.", "a stretch of the search for hops, in r²SCAN at the searches' cutoff, in our DFT code, 7 runs (111 atoms): 1,281 to 3,657 s each on one H100.", "searches for saddles and their ends with a learned potential, and not DFT, 6 runs (111 atoms): 374 to 620 s each on one shared H100.", "saddles from proposed paths, in r²SCAN at the searches' cutoff, in our DFT code, 3 runs (111 atoms): 529 to 676 s each on one H100.", "bands that could complete a lower chain, in r²SCAN at the searches' cutoff, in our DFT code, 3 runs (111 atoms): 68 to 236 s each on one H100.", "single points in r²SCAN, with the search for lower states, in our DFT code, 11 runs (110 to 111 atoms): 49 to 1,194 s each on 8 vCPUs (AMD EPYC 9755).", "single points in r²SCAN, then r²SCAN+rVV10, then PBEsol, with the search for lower states, in our DFT code, 8 runs (111 atoms): 309 to 710 s each on 8 vCPUs (AMD EPYC 9755).", "single points in HSE06, then DD-PBE0, with the search for lower states, in our DFT code, 8 runs (111 atoms): 36 to 48 s each on one H100.", "relaxations of the film with the guest taken out, in r²SCAN at the searches' cutoff, in our DFT code, 3 runs (110 atoms): 411 to 1,052 s each on 4 vCPUs (AMD EPYC 9755)."]}